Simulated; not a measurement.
{"formula": "ZnN4H8Te", "space_group": "P2_1", "property": "surface energy and band edges", "of": {"face": "(0 0 1)", "termination": "H, with H (out of HTe) at 0.22 Å, NH (out of N2H3) at 0.63 Å, N at 0.88 Å, half a plane of H at 1.11 Å, NH2 (out of N2H3) at 1.54 Å, H at 1.87 Å, Te (out of HTe) at 2.02 Å and Zn at 2.37 Å beneath it as cut"}, "method": {"name": "r²SCAN+rVV10 on a slab, with HSE06 for the band edges that are marked so", "program": "dft", "known_error": "In our tests on ten faces, ionisation energies were on average 0.4 eV off in HSE06 and 0.8 in r²SCAN, and up to 1.1 and 1.7 too low (MgO), and seven faces' affinities 0.3 and 0.4 eV off on average, and up to 0.9 and 1.2; the surface energy is untested."}, "notes": ["The band edges are the crystal's own, and leave out the face's states in the gap.", "Layers, chains or molecules can stay where the learned potential left them, with forces under the limit, so the outer atoms' moves are unsure.", "The cut isn't flat, but goes round some atoms.", "The cut breaks only hydrogen bonds, 4.9 H···N (1.94 to 1.97 Å) per nm², for the two new faces together.", "The slab is bare and stoichiometric. A learned potential (PET-OMat) chose its cut and starting positions, from which r²SCAN+rVV10 relaxed it, with its middle held. A reconstruction may have been missed.", "The values leave out spin–orbit coupling.", "The remaining notes are on the crystal's structure and ground state.", "The gap in r²SCAN+rVV10 is typically 20 to 30% too narrow, by our tests."], "caution": "Some of these results are doubtful; see the notes after them.", "values": {"surface_energy_J_per_m2": 0.32, "ionisation_energy_eV": 4.35, "electron_affinity_eV": 0.89, "ionisation_energy_hse06_eV": 4.65, "electron_affinity_hse06_eV": 0.58, "gap_at_face_eV": 3.07, "filled_surface_states_above_valence_top_eV": 0.18, "empty_surface_states_below_conduction_bottom_eV": 0.2, "tensile_surface_stress_averaged_over_directions_N_per_m": 0.2, "outer_atoms_move_out_from_slab_middle_A": {"H": -0.27}}, "structure": {"cell": {"a": 7.144, "b": 11.327, "c": 7.298, "beta": 101.58}, "sites": [["Zn", "2a", 0.063, 0, 0.1004], ["Zn", "2a", 0.4079, 0.4274, 0.6722], ["N", "2a", 0.1104, 0.5709, 0.4259], ["N", "2a", 0.1547, 0.1731, 0.075], ["N", "2a", 0.1618, 0.9413, 0.8679], ["N", "2a", 0.1688, 0.815, 0.8536], ["N", "2a", 0.2438, 0.2834, 0.5627], ["N", "2a", 0.2878, 0.1816, 0.6839], ["N", "2a", 0.3134, 0.5519, 0.4639], ["N", "2a", 0.3301, 0.211, 0.1972], ["H", "2a", 0.0481, 0.2274, 0.1036], ["H", "2a", 0.0691, 0.9731, 0.7516], ["H", "2a", 0.0694, 0.5701, 0.5521], ["H", "2a", 0.0853, 0.6541, 0.3714], ["H", "2a", 0.1022, 0.3022, 0.5527], ["H", "2a", 0.1652, 0.1873, 0.9382], ["H", "2a", 0.268, 0.2628, 0.431], ["H", "2a", 0.2369, 0.7935, 0.7478], ["H", "2a", 0.2503, 0.7845, 0.9755], ["H", "2a", 0.2774, 0.1073, 0.6023], ["H", "2a", 0.294, 0.9767, 0.8685], ["H", "2a", 0.3474, 0.5243, 0.3408], ["H", "2a", 0.3677, 0.2902, 0.146], ["H", "2a", 0.3835, 0.6304, 0.4963], ["H", "2a", 0.4281, 0.1883, 0.7482], ["H", "2a", 0.433, 0.1518, 0.1796], ["Te", "2a", 0.2525, 0.8809, 0.3772], ["Te", "2a", 0.3103, 0.5063, 0.9701]], "relaxed_in": "r²SCAN+rVV10", "starting_structure": "a measured one from the Crystallography Open Database", "slab": {"atoms": 168, "thickness_A": 21.4, "surface_cell": {"a": 7.14, "b": 11.33, "gamma": 90.0}}}, "ground_state": {"method": "r²SCAN+rVV10", "program": "dft", "energy_above_hull_meV_per_atom": 157, "magnetic_order": "none"}, "notes_on_the_results": {"notes": ["Relaxing moves H atoms by up to 1.5 Å, so the values are of a face that has rearranged, and may no longer end as it was cut.", "The lowest of the face's empty states lies only 1.09 eV under the vacuum level, and so may reach well outside the face.", "The remaining notes are on the crystal's structure and ground state.", "Learned potentials relaxed some other structures of this formula and put them higher, and DFT didn't calculate them, so one may still be lower."]}, "run_times": {"this_property": ["The learned potential PET-OMat, first guess at the structure, which DFT may not use (56 atoms): 17 s on 4 vCPUs (Intel Xeon).", "The learned potential PET-OMat, screening and relaxations of candidate slabs, 6 runs: from 6.9 min (at most 128 atoms, 1 face) to 23 min (at most 200 atoms, 6 faces) on 16 vCPUs, summing to 71 min.", "r²SCAN+rVV10 single point, 21 runs: from 7 s (56 atoms, 3×3×3 k-mesh) to 6.9 min (112 atoms, 64 k-points, cell with vacuum) on 16 vCPUs, summing to 32 min.", "r²SCAN+rVV10 relaxation in a fixed cell, 5 runs (6 k-points, cell with vacuum): from 65 s (112 atoms, 12 steps) to 7.1 min (112 atoms, 32 steps) on 16 vCPUs, summing to 18 min.", "r²SCAN+rVV10 single point with band energies, 4 runs: from 10 s (56 atoms, 12 k-points, bands at 1 k-point) to 4.1 min (168 atoms, 12 k-points, bands at 17 k-points, cell with vacuum) on 16 vCPUs (Intel Xeon), summing to 8.2 min.", "HSE06 single point with band energies (56 atoms, 8 k-points, bands at 1 k-point): 47 s on 16 vCPUs (Intel Xeon).", "HSE06 single point (112 atoms, 4 k-points, cell with vacuum): 1.9 min on 16 vCPUs (AMD EPYC).", "Together these used 35 vCPU-hours.", "These runs were for 6 cuts of its faces together."]}}